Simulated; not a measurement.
{"formula": "Pt12Si5", "space_group": "P4/n", "property": "Bader charges", "method": {"name": "r²SCAN, with Bader's analysis of the density", "program": "our DFT code", "known_error": "In our tests on over 100 crystals, our DFT code's and VASP's mean charges of an element differed by 0.01 e in the median, and by about 0.3 e at most, in perchlorates, where our DFT code's match a calculation with all the electrons."}, "notes": ["Sites are numbered by element in the order of the structure's list, and are given only where an element's atoms differ by 0.05 e or more.", "A Bader charge is not an oxidation state: in a salt it's usually smaller, and in an alloy it also counts how the atoms share the space.", "Our own script averages the atoms' charges, and gives any maximum of the density on a bond between two like atoms of a non-metal or metalloid to those atoms.", "Electrons between the atoms, as in an electride, count as an atom's unless the density has a maximum there.", "The values leave out spin–orbit coupling."], "values": {"mean_charges_e": {"Pt": -0.64, "Si": 1.53}, "charges_of_unlike_sites_e": {"Pt1": -0.58, "Pt2": -0.58, "Pt3": -0.7, "Pt4": -0.68, "Pt5": -0.59, "Pt6": -0.69, "Si1": 1.61, "Si2": 1.72, "Si3": 1.51, "Si4": 1.49}, "mean_basin_volumes_Å3": {"Pt": 17.7, "Si": 8.0}}, "structure": {"origin_choice": 2, "cell": {"a": 13.461, "c": 5.561}, "sites": [["Pt", "8g", 0.0366, 0.5964, 0.0387], ["Pt", "8g", 0.0442, 0.0815, 0.3974], ["Pt", "8g", 0.0939, 0.7872, 0.2544], ["Pt", "8g", 0.1036, 0.268, 0.1912], ["Pt", "8g", 0.1028, 0.2852, 0.6914], ["Pt", "8g", 0.1034, 0.7693, 0.7542], ["Si", "2a", 0.25, 0.75, 0], ["Si", "2c", 0.25, 0.25, 0.4441], ["Si", "8g", 0.0581, 0.1367, 0.9339], ["Si", "8g", 0.067, 0.6335, 0.483]], "relaxed_in": "r²SCAN", "starting_structure": "a calculated one from the Materials Project"}, "ground_state": {"method": "r²SCAN", "program": "our DFT code", "energy_above_hull_meV_per_atom": 92, "magnetic_order": "none"}, "run_times": {"this_property": ["Our DFT code, r²SCAN single point with Bader charges (68 atoms, 90 k-points): 2.7 min on 16 vCPUs (AMD EPYC)."]}}